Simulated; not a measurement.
{"formula": "TaNiP", "space_group": "Pnma", "property": "Seebeck coefficient against doping and temperature", "of": {"carriers": "holes"}, "method": {"name": "Boltzmann equation at a constant relaxation time, on r²SCAN's bands with spin–orbit coupling", "program": "The DFT code and BoltzTraP2 26.3.1", "known_error": "In our tests on six undoped semimetals at 300 K, it had the wrong sign in four, and missed the measured coefficients by 9 to 177 μV/K. In later tests with the DFT code on ScAs and WSi₂, whose bands overlap by over 1 eV, it had the right signs, and missed their small coefficients by up to 7 μV/K. Our only test on a doped crystal whose bands overlap by over 0.1 eV in r²SCAN was Cu₃SbSe₄, which is really a semiconductor, and there it missed measured coefficients by up to 340 μV/K."}, "notes": ["BoltzTraP2 interpolated the bands from 818 k-points that symmetry leaves distinct, and misses further points near the edges by about 11 meV.", "Each mass is that of one parabolic band with as many holes and the same conductivity or Seebeck coefficient. Those are of the holes alone, and count the undoped crystal's own among them.", "The values without an axis are for grains of all orientations side by side.", "While one sign of carrier conducts, the coefficient depends on how the relaxation time changes with energy, and not on its length. The second set of values has scattering in proportion to the density of states, which in doped crystals missed measurements by more, nearly always falling short, and sometimes had the wrong sign. Among undoped semimetals it had the measured sign in CoSi, NbP, NbAs, TaAs and ScAs, but on r²SCAN's bands not in Fe₂VAl.", "Doping only moves the Fermi level in the static crystal's bands, which is crude at 10²¹ per cm³. Phonon drag and polarons are left out, and whether the crystal can be so doped or so heated isn't calculated."], "caution": "Some of these results are doubtful; see the notes after them.", "structure": {"cell": {"a": 6.085, "b": 3.559, "c": 7.059}, "sites": [["Ta", "4c", 0.021, 0.25, 0.1656], ["Ni", "4c", 0.1512, 0.25, 0.5698], ["P", "4c", 0.2841, 0.25, 0.8777]], "relaxed_in": "r²SCAN", "starting_structure": "a calculated one from the Materials Project"}, "values": {"net_doping_per_cm3": [1e+18, 1e+19, 1e+20, 1e+21], "seebeck_coefficient_microvolt_per_K": {"300 K": [23, 24, 30, 41], "600 K": [13, 14, 20, 55], "900 K": [5, 5, 9, 41]}, "seebeck_coefficient_with_scattering_by_density_of_states_microvolt_per_K": {"300 K": [-14, -14, -12, -3], "600 K": [-15, -15, -15, -13], "900 K": [-11, -12, -12, -16]}, "seebeck_coefficient_by_axis_microvolt_per_K": {"a": {"300 K": [8, 9, 17, 40], "600 K": [-1, 0, 7, 50], "900 K": [-5, -5, -1, 35]}, "b": {"300 K": [9, 9, 16, 34], "600 K": [-4, -4, 2, 40], "900 K": [-11, -11, -7, 24]}, "c": {"300 K": [52, 52, 56, 46], "600 K": [44, 44, 51, 69], "900 K": [29, 29, 34, 60]}}, "conductivity_over_relaxation_time_1e18_per_ohm_m_s": {"300 K": [59, 60, 62, 98], "600 K": [75, 75, 76, 96], "900 K": [94, 94, 94, 100]}, "conductivity_over_relaxation_time_by_axis_1e18_per_ohm_m_s": {"a": {"300 K": [63, 63, 64, 94], "600 K": [80, 80, 80, 96], "900 K": [100, 100, 100, 110]}, "b": {"300 K": [56, 56, 57, 80], "600 K": [70, 70, 70, 81], "900 K": [85, 85, 85, 88]}, "c": {"300 K": [59, 60, 65, 120], "600 K": [75, 76, 78, 110], "900 K": [95, 96, 97, 110]}}, "undoped_seebeck_coefficient_microvolt_per_K": {"300 K": 23, "600 K": 13, "900 K": 5}, "undoped_seebeck_coefficient_with_scattering_by_density_of_states_microvolt_per_K": {"300 K": -14, "600 K": -15, "900 K": -11}, "undoped_seebeck_coefficient_by_axis_microvolt_per_K": {"a": {"300 K": 8, "600 K": -1, "900 K": -5}, "b": {"300 K": 9, "600 K": -5, "900 K": -11}, "c": {"300 K": 52, "600 K": 44, "900 K": 29}}, "undoped_conductivity_over_relaxation_time_1e18_per_ohm_m_s": {"300 K": 59, "600 K": 75, "900 K": 94}, "undoped_conductivity_over_relaxation_time_by_axis_1e18_per_ohm_m_s": {"a": {"300 K": 63, "600 K": 80, "900 K": 100}, "b": {"300 K": 56, "600 K": 70, "900 K": 85}, "c": {"300 K": 59, "600 K": 75, "900 K": 95}}, "undoped_carriers_of_each_sign_per_cm3": {"300 K": 2.6e+20, "600 K": 4.2e+20, "900 K": 7.2e+20}, "fermi_level_below_the_valence_band_top_eV": {"300 K": [0.09, 0.09, 0.1, 0.18], "600 K": [0.08, 0.08, 0.08, 0.16], "900 K": [0.07, 0.07, 0.08, 0.14]}, "conductivity_mass_in_electron_masses": {"300 K": [0.27, 0.27, 0.28, 0.36], "600 K": [0.36, 0.36, 0.37, 0.43], "900 K": [0.48, 0.48, 0.49, 0.55]}, "seebeck_mass_in_electron_masses": {"300 K": [2.0, 2.1, 2.1, 2.2], "600 K": [2.2, 2.2, 2.2, 2.2], "900 K": [2.2, 2.2, 2.2, 2.2]}, "highest_power_factor_over_relaxation_time_1e10_W_per_m_K2_s": {"300 K": 17, "600 K": 29, "900 K": 17}, "doping_at_that_power_factor_per_cm3": {"300 K": 1e+21, "600 K": 1e+21, "900 K": 1e+21}, "seebeck_coefficient_at_that_power_factor_microvolt_per_K": {"300 K": 41, "600 K": 55, "900 K": 41}, "overlap_of_these_bands_eV": 0.28}, "ground_state": {"method": "r²SCAN", "program": "dft", "energy_above_hull_meV_per_atom": 0, "magnetic_order": "none"}, "notes_on_the_results": {"notes": ["The undoped crystal's own electrons and holes change the coefficient by 10 μV/K or more up to 10²¹ per cm³ at 300 K, up to 10²¹ at 600 K and up to 10²¹ at 900 K, and the second set's often at heavier doping and lower temperature too. Those values hang on the overlap, and on giving electrons and holes the same relaxation time. r²SCAN can close a real gap. HSE06 gives these bands no gap.", "The bands have an overlap of 0.28 eV, against an overlap of 0.42 eV without spin–orbit coupling. A narrow gap or an overlap can change much with the method, and these results with it.", "Within 0.3 eV of their top, the valence bands have maxima at a point near k = (0.15, 0, 0.27) (4 valleys), at a point near k = (0, 0.22, 0.5) (2 valleys, shared by 2 bands, 0.02 eV lower), at a point near k = (0.23, 0.36, 0) (4 valleys, 0.06 eV lower), at a point near k = (0.5, 0, 0.28) (2 valleys, 0.12 eV lower) and further off at other points. Here k is in the reciprocal axes of the conventional cell. Valleys with a barrier of under 15 meV between them count as one.", "If the real crystal has a gap, even HSE06 may leave it too narrow or closed, since the structure was relaxed without one, which can move the bonds that set it.", "The undoped values hang on the overlap, and the coefficient above all on the assumption that electrons and holes have the same relaxation time. At 300, 600 and 900 K the two sets disagree even in its sign, so the bands alone don't settle it.", "The highest power factor is sought among the dopings of 10¹⁷ to 10²¹ per cm³ that give the coefficient the carriers' own sign, and leave the Fermi level within 0.5 eV of the overlap. At 600 and 900 K it is still rising at one of those limits. At 300, 600 and 900 K its coefficient is under 100 μV/K in size, so the carriers' own conduction of heat would leave a poor thermoelectric."]}, "run_times": {"this_property": ["r²SCAN+SOC single point with band energies, 6 runs (12 atoms, 320 k-points): from 34 s (bands at 60 k-points) to 2.7 min (bands at 255 k-points) on 16 vCPUs, summing to 6.0 min.", "BoltzTraP2, band interpolation and Boltzmann transport (12 atoms, 12 bands, 818 irreducible k-points): 30 s on 4 vCPUs (Intel Xeon).", "BoltzTraP2, band interpolation and search for valleys (12 atoms, 12 bands, 818 irreducible k-points): 25 s on 4 vCPUs (Intel Xeon).", "Together these used 99 vCPU-minutes."]}}